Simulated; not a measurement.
{"material": "amorphous SiO₂/largely crystalline HfO₂ with an oxide layer of 75% Pb and 25% Cs", "family": "dipole layers between amorphous silica and largely crystalline hafnia", "design": {"dopant": "Cs", "codopant": "Pb", "share": 75}, "added_cations_1e14_per_cm2": {"Cs": 1.81, "Pb": 5.44}, "method": "Learned potentials made this structure. NEP89 quenched the two films, and PET-MAD relaxed them, and then, with every mass set to 25 u, melted the middle of the stack at 5000 K, held it at 3200 K for 4.5 ps, cooled it to 1400 K in 9 ps and then to 100 K, and relaxed it. r²SCAN at 500 eV (PAW, Γ point, dipole correction) then relaxed it for up to 12 steps, towards 0.12 eV/Å. Atoms tagged 0 stayed where the potentials put them, and those tagged 2 moved as one body. The undoped stacks' and crystalline oxides' values were calculated beforehand in the DFT code, with the same PAW files. A threshold shift is the vacuum step of a blank, which is the same stack with a layer of HfO₂, less this stack's.", "check_against_measurements": "This method missed its check: for six elements, differences between mean shifts were 0.32 V off, where 0.25 was allowed and predicting no change gives 0.44. That supports a large change's direction, and not its size. The other quantities are unchecked. No measured shift was compared for Cs. No measured shift was compared for Pb.", "limits": "There is no silicon channel, gate metal or fixed charge, and the layer was put at the interface by hand. The potentials have no explicit long-range electrostatics. PET-MAD's energies favour large dipoles more than r²SCAN's do, so it probably exaggerates differences between layers. The slab's free faces can set its gap. The melt's height is fixed by an assumed volume for each oxide, which the added thickness mostly repeats.", "note": "This is one small glass. Its step scatters from glass to glass by 0.6 to 1.2 V, depending on the layer, so only the mean of many is a prediction. A state's shares are as the DFT code divides it among the atoms, and another division would give other shares.", "zero_of_the_shifts": "The blank only adds HfO₂ to HfO₂, which should shift nothing, yet its vacuum step lies 0.26 ± 0.05 V from that of the stack with no layer, for an unknown cause. So the zero of these shifts is unsure by about that much, and those from the blank were mostly more negative than the measured ones.", "threshold_shift_of_all_cells_V": {"mean": -1.32, "standard_error": 0.08, "cells": 127, "mean_from_the_stack_with_no_layer": -1.052}, "r2SCAN": {"vacuum_step_hafnia_less_silica_eV": 0.161, "slab_gap_eV": 3.395, "highest_filled_state_shares": {"Si": 0.0, "O": 0.95, "Hf": 0.04, "Pb": 0.01, "Cs": 0.0}, "lowest_empty_state_shares": {"Si": 0.02, "O": 0.44, "Hf": 0.05, "Pb": 0.45, "Cs": 0.04}, "threshold_shift_V": -1.427, "largest_force_left_eV_per_angstrom": 1.36, "dopants": {"Cs": {"effective_coordination_number": 5.25, "oxygen_bond_angstrom": 3.042, "share_of_its_oxygens_on_Si": 0.82, "share_of_its_oxygens_on_Hf": 0.27}, "Pb": {"effective_coordination_number": 3.47, "oxygen_bond_angstrom": 2.309, "share_of_its_oxygens_on_Si": 0.33, "share_of_its_oxygens_on_Hf": 0.72}}, "Si_O_Si_bridges": 45, "oxygens_on_one_Si": 6, "O_O_bonds": 0}, "structure_from_the_learned_potentials": {"cell_angstrom": [10.5, 10.5, 30.0], "elements": "Si O Si O O O O O O Si O O Si O O O Si O O O Si O O O Si O O O O O Si O Si Si Si Si Si Si O O O O O Si Si O O O Si O O Si O Si Si O O Si O Si O O O O Si O O O O O Si O O O O Hf O O O O Hf O O Hf O Hf Hf O O O O O Hf O Hf O Hf O Hf Hf Hf O Hf O Hf O Hf O Hf O O Hf O O Hf O Hf O O O O O O Hf Hf Hf Hf O O O O Hf O O O O O O O O O Hf O O Pb Pb O Cs Pb Cs Pb O Pb O O O O O Pb", "tags": "110101100111101110000000111110101111000111001001001010011001101110010001122221121222121211112112111212122211222112112211121112211222222211112212111111111111111", "positions_angstrom": [[10.394, 1.93, 13.7], [0.154, 0.739, 14.7], [9.562, 9.841, 6.59], [10.456, 7.717, 12.265], [8.583, 8.67, 5.982], [0.905, 2.341, 12.475], [3.312, 2.038, 11.76], [3.155, 3.699, 8.145], [9.185, 4.072, 5.885], [3.581, 5.508, 11.575], [2.69, 0.296, 9.959], [9.638, 10.085, 11.176], [7.552, 7.631, 9.76], [2.905, 9.26, 7.878], [3.642, 8.415, 10.297], [6.296, 3.527, 10.244], [2.494, 9.251, 9.453], [1.441, 1.63, 7.581], [7.373, 2.01, 6.065], [2.531, 6.176, 7.595], [7.741, 3.559, 6.516], [5.068, 5.57, 7.875], [2.299, 7.861, 5.654], [6.284, 1.317, 8.336], [3.506, 0.505, 11.33], [1.454, 2.998, 9.955], [9.129, 7.683, 10.06], [3.453, 5.63, 9.979], [7.313, 10.46, 12.413], [8.574, 0.166, 7.607], [6.133, 9.672, 11.642], [7.752, 3.458, 8.172], [3.728, 8.378, 11.934], [7.078, 2.452, 9.289], [6.564, 4.908, 11.122], [8.561, 0.711, 11.602], [7.122, 0.737, 7.08], [2.515, 6.272, 5.978], [0.587, 4.054, 7.601], [3.013, 9.801, 12.377], [9.028, 1.708, 12.79], [2.445, 4.437, 12.03], [2.121, 0.061, 5.677], [1.067, 1.28, 6.012], [9.694, 3.905, 15.972], [4.037, 5.784, 5.501], [10.129, 0.573, 5.678], [1.045, 8.722, 9.94], [3.575, 5.255, 8.429], [0.416, 9.106, 7.102], [0.334, 3.797, 17.118], [7.108, 8.424, 6.681], [10.258, 3.367, 14.481], [5.492, 5.781, 6.314], [1.964, 9.177, 6.552], [6.819, 8.877, 10.465], [5.263, 8.579, 12.489], [1.657, 3.068, 8.317], [7.347, 8.009, 8.24], [1.992, 2.958, 11.494], [6.874, 6.22, 10.196], [6.373, 9.893, 6.522], [3.233, 6.902, 12.372], [5.11, 5.086, 11.915], [10.229, 8.544, 10.925], [0.985, 2.749, 5.303], [1.237, 5.369, 5.429], [8.027, 1.584, 10.323], [6.233, 7.219, 6.048], [6.572, 4.59, 5.988], [0.334, 4.105, 6.0], [9.225, 5.421, 15.538], [7.494, 7.94, 17.186], [2.358, 8.254, 22.877], [0.595, 3.32, 24.692], [4.107, 7.14, 23.163], [5.853, 5.734, 22.678], [0.684, 1.661, 20.853], [4.131, 1.65, 21.07], [7.611, 0.514, 24.629], [5.887, 0.275, 20.541], [4.103, 3.324, 24.69], [0.602, 0.511, 24.634], [4.101, 1.889, 23.165], [9.215, 1.956, 19.074], [0.607, 7.137, 23.17], [9.28, 5.563, 20.478], [7.599, 3.323, 24.688], [7.552, 4.342, 20.992], [0.626, 6.853, 20.993], [0.602, 9.648, 20.768], [2.549, 4.1, 18.895], [9.349, 4.473, 24.265], [0.894, 8.332, 17.15], [5.824, 5.559, 20.601], [2.345, 0.477, 22.68], [9.398, 0.399, 20.51], [2.416, 9.426, 18.995], [7.496, 3.047, 19.467], [2.349, 4.472, 24.265], [2.376, 0.283, 20.554], [5.851, 3.005, 22.87], [0.558, 8.271, 19.265], [4.1, 5.764, 24.631], [0.597, 1.887, 23.163], [4.113, 8.572, 24.692], [7.658, 8.214, 19.282], [2.318, 6.846, 19.026], [5.852, 4.474, 24.259], [7.607, 8.573, 24.69], [5.858, 8.257, 22.868], [4.134, 8.157, 19.327], [4.063, 4.38, 20.926], [9.35, 5.733, 22.684], [2.248, 5.445, 20.516], [8.484, 4.698, 18.706], [9.36, 9.725, 24.261], [9.36, 8.255, 22.876], [5.766, 4.206, 18.996], [0.595, 1.064, 17.633], [9.348, 9.569, 18.922], [0.612, 8.57, 24.697], [5.883, 6.945, 19.151], [4.164, 2.965, 19.507], [0.857, 2.785, 18.826], [7.602, 1.889, 23.159], [5.86, 9.722, 24.26], [7.611, 6.912, 20.995], [4.172, 9.635, 20.772], [5.854, 0.48, 22.678], [7.598, 5.766, 24.637], [7.607, 7.14, 23.164], [4.104, 0.514, 24.633], [2.348, 3.001, 22.88], [9.356, 0.48, 22.673], [2.343, 5.729, 22.682], [2.648, 1.618, 18.991], [5.874, 1.716, 19.082], [4.055, 6.885, 20.984], [7.602, 1.655, 21.045], [0.601, 5.762, 24.642], [2.358, 9.723, 24.265], [0.433, 4.358, 20.258], [9.349, 3.007, 22.872], [2.114, 10.273, 16.79], [2.289, 6.609, 16.779], [5.839, 9.47, 18.832], [9.483, 8.443, 14.896], [9.758, 5.409, 12.892], [6.317, 2.698, 13.985], [9.088, 0.815, 16.889], [7.608, 9.674, 20.727], [7.284, 5.606, 17.0], [4.08, 7.971, 17.207], [7.703, 4.74, 12.232], [5.112, 0.342, 11.17], [8.404, 2.968, 16.333], [9.394, 7.06, 19.107], [5.802, 9.209, 16.572]]}, "structure_after_r2SCAN": {"cell_angstrom": [10.5, 10.5, 30.0], "elements": "Si O Si O O O O O O Si O O Si O O O Si O O O Si O O O Si O O O O O Si O Si Si Si Si Si Si O O O O O Si Si O O O Si O O Si O Si Si O O Si O Si O O O O Si O O O O O Si O O O O Hf O O O O Hf O O Hf O Hf Hf O O O O O Hf O Hf O Hf O Hf Hf Hf O Hf O Hf O Hf O Hf O O Hf O O Hf O Hf O O O O O O Hf Hf Hf Hf O O O O Hf O O O O O O O O O Hf O O Pb Pb O Cs Pb Cs Pb O Pb O O O O O Pb", "tags": "110101100111101110000000111110101111000111001001001010011001101110010001122221121222121211112112111212122211222112112211121112211222222211112212111111111111111", "positions_angstrom": [[10.209, 2.248, 13.644], [0.284, 1.104, 14.527], [9.562, 9.841, 6.59], [10.591, 7.897, 12.234], [8.583, 8.67, 5.982], [0.658, 2.848, 12.484], [3.011, 2.057, 11.802], [3.155, 3.699, 8.145], [9.185, 4.072, 5.885], [3.582, 5.572, 11.556], [2.594, 0.323, 9.955], [9.613, 10.198, 11.124], [7.425, 7.726, 9.796], [2.905, 9.26, 7.878], [3.556, 8.464, 10.304], [6.189, 3.596, 10.154], [2.427, 9.283, 9.436], [1.441, 1.63, 7.581], [7.373, 2.01, 6.065], [2.531, 6.176, 7.595], [7.741, 3.559, 6.516], [5.068, 5.57, 7.875], [2.299, 7.861, 5.654], [6.284, 1.317, 8.336], [3.343, 0.564, 11.362], [1.397, 3.044, 9.938], [8.973, 7.784, 10.232], [3.457, 5.678, 9.96], [7.254, 10.495, 12.318], [8.574, 0.166, 7.607], [6.013, 9.784, 11.586], [7.752, 3.458, 8.172], [3.655, 8.438, 11.937], [7.018, 2.495, 9.276], [6.519, 4.947, 11.07], [8.5, 0.78, 11.563], [7.122, 0.737, 7.08], [2.515, 6.272, 5.978], [0.587, 4.054, 7.601], [2.896, 9.831, 12.385], [8.936, 1.737, 12.771], [2.459, 4.519, 12.01], [2.121, 0.061, 5.677], [1.067, 1.28, 6.012], [9.274, 4.6, 15.784], [4.037, 5.784, 5.501], [10.129, 0.573, 5.678], [0.944, 8.774, 9.825], [3.575, 5.255, 8.429], [0.416, 9.106, 7.102], [0.087, 4.662, 16.713], [7.108, 8.424, 6.681], [9.624, 3.526, 14.506], [5.492, 5.781, 6.314], [1.964, 9.177, 6.552], [6.591, 9.018, 10.32], [5.192, 8.681, 12.466], [1.657, 3.068, 8.317], [7.347, 8.009, 8.24], [1.836, 3.113, 11.504], [6.756, 6.324, 10.223], [6.373, 9.893, 6.522], [3.234, 6.945, 12.37], [5.093, 5.125, 11.913], [10.198, 8.657, 10.907], [0.985, 2.749, 5.303], [1.237, 5.369, 5.429], [7.976, 1.667, 10.304], [6.233, 7.219, 6.048], [6.572, 4.59, 5.988], [0.334, 4.105, 6.0], [8.971, 5.942, 14.928], [7.423, 8.987, 16.7], [2.358, 9.307, 22.324], [0.596, 4.373, 24.139], [4.107, 8.193, 22.611], [5.853, 6.786, 22.125], [0.709, 2.7, 20.34], [4.147, 2.687, 20.514], [7.612, 1.566, 24.076], [5.895, 1.342, 20.001], [4.103, 4.377, 24.137], [0.602, 1.564, 24.082], [4.101, 2.942, 22.612], [9.272, 2.962, 18.618], [0.607, 8.19, 22.617], [9.235, 6.583, 19.915], [7.599, 4.376, 24.135], [7.54, 5.323, 20.331], [0.658, 7.89, 20.448], [0.584, 10.692, 20.216], [2.502, 5.099, 18.353], [9.35, 5.526, 23.712], [0.936, 9.307, 16.662], [5.835, 6.522, 20.067], [2.346, 1.53, 22.127], [9.371, 1.433, 20.021], [2.445, 10.4, 18.514], [7.509, 4.052, 18.69], [2.349, 5.525, 23.712], [2.398, 1.293, 20.026], [5.851, 4.058, 22.317], [0.603, 9.269, 18.77], [4.1, 6.817, 24.078], [0.597, 2.94, 22.61], [4.114, 9.625, 24.139], [7.647, 9.227, 18.786], [2.334, 7.838, 18.499], [5.852, 5.527, 23.706], [7.607, 9.626, 24.137], [5.858, 9.31, 22.316], [4.133, 9.183, 18.84], [4.062, 5.396, 20.362], [9.35, 6.786, 22.131], [2.225, 6.446, 19.983], [8.339, 5.921, 18.114], [9.36, 10.778, 23.708], [9.361, 9.308, 22.324], [5.7, 5.236, 18.361], [0.6, 1.971, 17.195], [9.314, 10.609, 18.378], [0.612, 9.622, 24.144], [5.89, 7.902, 18.583], [4.146, 3.98, 18.937], [0.847, 3.735, 18.374], [7.603, 2.942, 22.606], [5.86, 10.775, 23.707], [7.584, 7.932, 20.456], [4.185, 10.668, 20.274], [5.855, 1.533, 22.125], [7.598, 6.818, 24.084], [7.607, 8.193, 22.611], [4.104, 1.566, 24.08], [2.348, 4.054, 22.327], [9.356, 1.532, 22.121], [2.344, 6.782, 22.129], [2.661, 2.604, 18.453], [5.85, 2.73, 18.471], [4.071, 7.909, 20.445], [7.562, 2.702, 20.445], [0.601, 6.815, 24.089], [2.359, 10.775, 23.712], [0.391, 5.393, 19.712], [9.35, 4.06, 22.319], [2.086, 11.259, 16.188], [2.348, 7.607, 16.27], [5.825, 10.473, 18.347], [9.467, 8.955, 14.618], [9.673, 5.617, 12.814], [6.304, 3.107, 14.152], [9.094, 1.491, 16.606], [7.609, 10.699, 20.207], [6.792, 6.703, 16.649], [4.113, 8.941, 16.704], [7.671, 4.709, 12.124], [4.96, 0.471, 11.22], [7.947, 3.928, 16.503], [9.406, 8.139, 18.606], [5.755, 10.265, 16.098]]}, "run_times": ["melt and quench of 2 cells with the learned potential PET-MAD, 64 runs (159 atoms): 3,173 to 6,071 s each on 4 vCPUs (AMD EPYC).", "r²SCAN relaxation, 127 runs (159 atoms): 117 to 1,198 s each on 16 vCPUs (AMD EPYC, Intel Xeon).", "HSE06 single point, 4 runs (159 atoms): 474 to 796 s each on 16 vCPUs (AMD EPYC, Intel Xeon)."]}